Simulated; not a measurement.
{"formula": "K2CeReO6", "space_group": "P4mm", "property": "magnetic ground state among collinear orders", "method": {"name": "r²SCAN+U (U = 1 eV on Ce)", "program": "dft", "known_error": "On oxides and halides of Ce and uranium we have tested it on only two measured magnets, which are too few to give its error."}, "notes": ["The moments are spins alone, and a site's is that within a sphere whose radius is about 0.4 of its atom's shortest bond.", "The values with spin–orbit coupling rest on a further run, with no atom moved and the spins started along c. All the others leave it out.", "The ground state's two gaps alone don't show whether spin–orbit coupling has inverted the bands.", "In our tests on UO₂, CeO₂ and CeF₃, the gap in r²SCAN+U was about 1 to 3 eV too narrow (against the measured gaps in Chen and Kaltsoyannis, J. Phys. Chem. C 126, 11426, 2022; Lukens et al., Chemical Science, 2023; and Itoh et al., Journal of Luminescence, 2009)."], "caution": "Some of these results are doubtful; see the notes after them.", "values": {"magnetic_order": "antiferromagnetic", "kind_of_order_is_decided_in_this_method": true, "net_moment_μB_per_formula_unit": 0.0, "site_moments_μB": {"Ce": [0.25, -0.25], "Re": [0.2, -0.2]}, "with_spin_orbit": {"sizes_of_spin_moments_μB": {"Ce": 0.19, "Re": 0.2}}, "without_it_on_the_same_k_points": {"sizes_of_spin_moments_μB": {"Ce": 0.23, "Re": 0.2}}, "list_of_orders": [{"order": "the ground state's order (spins opposed in none of the Re–Re pairs at 4.42 Å, all at 5.89 Å, none of the Ce–Ce pairs at 4.42 Å and all at 5.89 Å)", "energy_meV_per_magnetic_atom": -3.1}, {"order": "spins opposed in all of the Re–Re pairs at 4.42 Å, all at 5.89 Å, all of the Ce–Ce pairs at 4.42 Å and all at 5.89 Å (0.4 μB on Ce)", "energy_meV_per_magnetic_atom": -2.9}, {"order": "spins opposed in all of the Re–Re pairs at 4.42 Å, none at 5.89 Å, all of the Ce–Ce pairs at 4.42 Å and none at 5.89 Å (0.4 μB on Ce)", "energy_meV_per_magnetic_atom": -0.2}, {"order": "parallel spins (0.5 μB on Ce)", "energy_meV_per_magnetic_atom": 0}]}, "structure": {"cell": {"a": 5.864, "c": 4.397}, "sites": [["K", "2c", 0.5, 0, 0], ["Ce", "1a", 0, 0, 0.4685], ["Re", "1b", 0.5, 0.5, 0.5487], ["O", "1a", 0, 0, 0.9655], ["O", "1b", 0.5, 0.5, 0.9419], ["O", "4d", 0.2795, 0.2795, 0.4557]], "relaxed_in": "r²SCAN+U (U = 1 eV on Ce)", "starting_structure": "a calculated one from the Alexandria database"}, "ground_state": {"method": "r²SCAN+U", "program": "dft", "energy_above_hull_meV_per_atom": 67}, "notes_on_the_results": {"notes": ["By their coarse meshes of k-points, the list's energies can be several meV off.", "Re spins are parallel out to 4.40 Å, and opposed in all of the Re–Re pairs at 5.86 Å and in all at 7.33 Å. Ce spins are parallel out to 4.40 Å, and opposed in all of the Ce–Ce pairs at 5.86 Å and in all at 7.33 Å. The spins form alternating (110) layers, 4.1 Å apart.", "This is the lowest state found from 11 collinear starts. The list's distances and energies, per Ce or Re atom, are from rougher runs with fewer k-points, on the structure relaxed from parallel spins. With the two compared states relaxed and with the full k-points, this state lies 5.9 meV per Ce or Re atom below parallel spins. The list leaves out further states, from +4.2 up.", "The electrons with a U may settle in several states, and this is the lowest that a search found in this cell. The orbitals with a U have less symmetry than the starting structure, and the atoms were free to follow. A run that starts from free atoms' orbitals, with high parallel spins, ends instead in a metal. That lies 5 meV per atom above the lowest state that a search of the orbitals finds, with both on a starting guess that a learned potential had relaxed and DFT hadn't."]}}